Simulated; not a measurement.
{"material": "amorphous Ge₄₉Te₅₁", "family": "selector and phase-change alloys", "design": {"base": "Ge", "second": "Te", "second_percent": 51, "third": null, "third_percent": 0, "fourth": null, "fourth_percent": 0}, "nominal_atomic_percent": {"Ge": 49.0, "Te": 51.0}, "method": "One cell of this glass, which learned potentials quenched from the melt and DFT then relaxed. One cell's values scatter about the glass's. The melts were cooled under a load, which was chosen to bring six trial glasses near their measured densities. So fast a quench leaves more disorder than a real glass has, and the composition may really crystallise or unmix. VASP then calculated the cells in r²SCAN+rVV10 at one k-point, without spin. A cell counts as relaxed if no force is over 0.15 eV/Å. A learned potential proposes how the ions follow a strain or a field, and directions in which it slides are pinned. That can leave one cell's modulus a fifth too high. The moduli are Voigt's averages, an upper bound. Neighbours are counted within 0.4 Å of the sum of their covalent radii but not across four-membered rings, and their means are over the atoms. The mean bond length averages each kind of bond's median. The formation energy is from the elements' crystals and molecules, whose runs had their own cutoff and k-meshes, with no correction. The electrons' responses are plain r²SCAN's. The spectrum is of independent electrons on a finer mesh, with the empty bands raised by HSE06's shift. Tauc's line is fitted where α is 100,000 to 400,000 per cm. The index is at 1550 nm, from that spectrum alone. The index leaves out the defects' absorption, below the Tauc gap or under 0.25 eV in r²SCAN. A nearly gapless cell's index can be a fifth from the others'.", "check_against_measurements": {"summary": "Against measurements on chalcogenide films and glasses, this method's mean error, and its root-mean-square error in a change, were: density 3% low and 4% (32 cases, and 1 with no value); Young's modulus 14% low and 20% (32 cases); index 7% high and 11% (18 cases); dielectric constant κ 4% high and 24% (8 cases, and 2 with no value); Tauc gap 22% low and 29% (27 cases). Over amorphous materials of all sorts, they were 1% high and 2% for 50 bond lengths, and 1% high and 13% for 53 coordination numbers. Between like materials the Tauc gap did no better than predicting no change. There were too few cases to judge dielectric constant κ. No formation energy or thermal conductivity was compared.", "properties": {"density": {"bar": "met", "least_change_taken_as_resolved": "10%"}, "Young's modulus": {"bar": "missed, with an error in a change of 20%, against a bar of 13% and 44% for predicting no change", "least_change_taken_as_resolved": "22%"}, "refractive index": {"bar": "missed, with an error in a change of 11%, against a bar of 3.5% and 22% for predicting no change", "least_change_taken_as_resolved": "13%"}, "mean bond length": {"bar": "missed, with an error in a change of 2.7% among films, against a bar of 2% and 22% for predicting no change", "least_change_taken_as_resolved": "4%"}, "mean coordination number": {"bar": "missed, with an error in a change of 13% (15% among films), against a bar of 10% and 69% for predicting no change", "least_change_taken_as_resolved": "17%"}}, "failed": {"Tauc gap, between like materials": "an error in a change of 29%, against a bar of 9% and 24% for predicting no change"}}, "atoms_in_the_cell": {"Ge": 49, "Te": 51}, "density_g_per_cm3": 5.452, "youngs_modulus_gpa": 26.89, "mean_coordination": 2.94, "mean_bond_length_angstrom": 2.69, "formation_energy_ev_per_atom": 0.069, "refractive_index": 4.548, "tauc_gap_ev": 0.427, "bulk_modulus_gpa": 21.634, "shear_modulus_gpa": 10.399, "hse06_gap_between_levels_at_gamma_ev": 0.395, "failures": ["It gave no response to a field. Its gap in r²SCAN is under 0.25 eV, which is too narrow for a finite field."], "structure_from_the_learned_potential": {"cubic_cell_side_angstrom": 14.567, "positions_angstrom": {"Ge": [[2.925, 10.584, 12.757], [9.513, 3.485, 6.152], [10.082, 5.876, 10.344], [13.73, 8.923, 3.76], [4.463, 0.924, 1.765], [4.98, 9.116, 9.886], [13.256, 13.188, 10.834], [6.465, 2.277, 11.1], [6.918, 13.266, 4.059], [13.701, 1.661, 8.076], [2.605, 3.997, 6.737], [8.406, 8.953, 4.186], [13.923, 2.535, 5.574], [9.049, 13.429, 10.96], [7.28, 6.267, 1.048], [1.841, 10.627, 9.11], [12.278, 6.24, 7.568], [6.94, 9.749, 11.87], [10.426, 0.249, 4.025], [10.181, 1.208, 10.229], [13.28, 0.617, 1.959], [10.993, 11.532, 5.064], [2.482, 7.707, 3.008], [5.604, 6.306, 6.606], [13.34, 8.561, 10.475], [7.326, 0.54, 7.056], [13.071, 12.486, 8.454], [12.791, 5.073, 11.641], [5.729, 13.309, 13.315], [14.158, 11.079, 2.475], [10.271, 5.686, 3.054], [9.884, 4.457, 13.577], [4.66, 13.358, 3.003], [4.934, 6.825, 2.093], [5.284, 1.859, 13.292], [3.989, 12.499, 6.951], [6.522, 10.202, 1.123], [2.509, 13.097, 9.332], [8.001, 6.12, 13.228], [3.867, 3.319, 1.929], [1.367, 2.807, 8.626], [12.16, 12.649, 14.561], [1.39, 3.421, 2.115], [7.745, 6.069, 9.433], [10.778, 12.394, 7.429], [1.04, 5.603, 3.222], [14.514, 7.344, 0.133], [0.39, 4.242, 12.736], [4.735, 3.71, 9.631]], "Te": [[11.848, 10.438, 1.285], [6.709, 12.437, 6.529], [3.027, 0.716, 14.106], [5.694, 9.021, 3.512], [6.726, 14.452, 9.999], [6.853, 4.121, 7.831], [1.983, 8.772, 10.97], [10.899, 8.048, 9.071], [6.822, 0.773, 0.604], [8.946, 11.737, 3.196], [7.481, 1.218, 4.186], [6.045, 5.925, 11.435], [8.985, 6.006, 5.376], [10.995, 3.943, 8.451], [7.071, 8.208, 8.048], [2.834, 12.392, 4.5], [12.837, 13.245, 4.349], [10.784, 0.142, 0.752], [3.692, 1.482, 8.286], [4.583, 11.776, 10.941], [11.546, 8.971, 5.265], [9.242, 11.37, 9.27], [8.846, 2.229, 12.428], [9.143, 8.277, 12.403], [1.279, 8.576, 5.229], [5.199, 8.794, 13.738], [0.06, 13.369, 0.434], [12.455, 7.336, 13.119], [1.342, 9.373, 1.014], [4.674, 4.836, 3.912], [11.692, 11.663, 12.179], [4.929, 4.282, 14.295], [11.629, 2.805, 4.172], [1.124, 13.038, 11.682], [0.191, 5.102, 5.686], [13.276, 6.527, 2.359], [14.04, 10.098, 8.003], [9.251, 7.985, 1.802], [0.387, 13.92, 7.423], [8.662, 4.004, 1.526], [10.092, 0.294, 6.986], [1.978, 5.961, 13.956], [12.681, 1.132, 11.197], [3.431, 6.036, 8.26], [8.102, 11.955, 13.184], [1.19, 1.497, 3.882], [3.741, 9.805, 7.414], [14.235, 6.108, 9.539], [2.034, 2.847, 11.22], [4.43, 11.9, 0.844], [14.033, 2.987, 0.391]]}}, "structure_relaxed_by_dft": {"cubic_cell_side_angstrom": 14.528, "positions_angstrom": {"Ge": [[3.1, 10.434, 12.831], [9.721, 3.283, 6.11], [10.073, 6.248, 10.668], [13.629, 8.928, 3.742], [4.357, 0.905, 1.804], [4.928, 9.013, 9.826], [13.189, 13.148, 10.743], [6.421, 2.469, 11.151], [6.846, 13.445, 4.111], [13.59, 1.734, 8.041], [2.55, 3.933, 6.374], [8.509, 8.284, 4.505], [13.81, 2.582, 5.485], [8.886, 13.446, 10.91], [7.333, 6.051, 1.257], [1.881, 10.556, 9.125], [12.3, 6.491, 7.461], [6.992, 9.776, 11.832], [10.28, 0.083, 3.475], [9.992, 1.202, 10.167], [13.306, 0.858, 1.836], [10.743, 11.403, 5.061], [2.463, 7.723, 2.964], [5.722, 6.068, 6.639], [13.307, 8.725, 10.42], [7.287, 0.62, 7.122], [12.984, 12.371, 8.39], [12.771, 5.208, 11.441], [5.651, 13.219, 13.379], [14.043, 11.199, 2.593], [10.404, 5.569, 3.015], [9.972, 4.465, 13.248], [4.603, 13.316, 3.076], [4.853, 6.866, 2.249], [5.153, 1.971, 13.302], [3.97, 12.452, 6.998], [6.741, 10.03, 1.385], [2.447, 13.049, 9.487], [7.925, 6.011, 13.315], [3.812, 3.319, 2.035], [1.401, 2.782, 8.483], [12.169, 12.604, 14.495], [1.317, 3.458, 1.964], [7.807, 6.082, 9.489], [10.605, 12.293, 7.461], [0.985, 5.628, 3.111], [0.113, 7.423, 0.037], [0.443, 4.33, 12.538], [4.619, 3.536, 9.465]], "Te": [[11.818, 10.437, 1.317], [6.702, 12.458, 6.526], [2.935, 0.712, 14.107], [5.796, 8.904, 3.767], [6.562, 0.009, 10.042], [7.003, 3.992, 7.982], [2.126, 8.648, 10.99], [10.885, 8.214, 9.082], [6.717, 0.719, 0.582], [8.789, 11.956, 3.11], [7.359, 1.433, 4.308], [6.01, 5.934, 11.418], [8.434, 5.506, 4.879], [11.254, 4.104, 8.202], [7.132, 8.078, 7.891], [2.792, 12.331, 4.562], [12.566, 13.187, 4.388], [10.791, 0.244, 0.673], [3.642, 1.376, 8.041], [4.675, 11.651, 10.839], [11.501, 8.845, 5.348], [9.006, 11.322, 9.328], [8.751, 2.172, 12.524], [9.183, 8.183, 12.517], [1.264, 8.566, 5.193], [5.33, 8.73, 13.782], [0.071, 13.398, 0.49], [12.545, 7.433, 13.006], [1.44, 9.465, 1.051], [4.513, 4.847, 4.091], [11.603, 11.654, 12.127], [5.05, 4.308, 14.481], [11.577, 2.754, 4.021], [1.008, 12.809, 11.761], [0.123, 5.145, 5.583], [13.252, 6.615, 2.178], [14.076, 10.026, 7.902], [9.272, 7.927, 1.875], [0.345, 13.89, 7.449], [9.047, 3.91, 1.313], [10.061, 0.317, 7.205], [2.099, 5.892, 13.896], [12.556, 1.156, 11.055], [3.42, 5.802, 8.141], [8.122, 11.992, 13.192], [1.133, 1.547, 3.794], [3.76, 9.692, 7.396], [14.271, 6.333, 9.383], [1.994, 2.724, 11.097], [4.602, 11.749, 0.995], [13.885, 3.075, 0.204]]}}, "run_times": ["melt and quench on a learned NEP in LAMMPS, and an anneal on PET-MAD-S 1.6, 6 runs (100 atoms): 895 to 1,823 s each on 4 vCPUs (AMD EPYC).", "r²SCAN+rVV10 relaxation in VASP, 5 runs (100 atoms): 539 to 1,268 s each on 16 vCPUs (AMD EPYC, Intel Xeon).", "r²SCAN response to a field in VASP, 2 runs (100 atoms): 1,639 to 1,883 s each on 16 vCPUs (Intel Xeon).", "r²SCAN+rVV10 force constants in VASP, 2 runs (100 atoms): 369 to 578 s each on 16 vCPUs (AMD EPYC, Intel Xeon).", "r²SCAN+rVV10 elastic constants in VASP, 5 runs (100 atoms): 666 to 1,557 s each on 16 vCPUs (AMD EPYC, Intel Xeon).", "HSE06 levels in VASP, 4 runs (100 atoms): 142 to 271 s each on 16 vCPUs (AMD EPYC, Intel Xeon).", "r²SCAN optical spectrum in VASP, 4 runs (100 atoms): 361 to 577 s each on 16 vCPUs (AMD EPYC, Intel Xeon).", "r²SCAN response to a field in VASP, with no result, 2 runs: 49 to 136 s each on 16 vCPUs (AMD EPYC, Intel Xeon)."]}